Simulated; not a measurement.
{"formula": "Y3NiIn3Ge2", "space_group": "P-62m", "property": "magnetic ground state among collinear orders", "method": {"name": "r²SCAN", "program": "dft", "known_error": "On metals of V to Ni other than oxides and halides in our tests, it told rightly whether a magnet has a net moment or is an antiferromagnet in 82 of 96, made strong magnets' net moments 14% too large on average, and gave moments to 13 of 22 that have no magnetic order. Its competing phases and elements may have used any of our builds. Put on one zero, their energies agreed within 0.13 meV per atom in nine of ten, but about one magnetic run in fifty ended in another state."}, "notes": ["The moments are spins alone, and a site's is that within a sphere whose radius is about 0.4 of its atom's shortest bond.", "Plain r²SCAN's moments in the antiferromagnetic metals that we tested were about right where the measured ones are large, but 1 to 2 μB too high where those are about 2 μB or less. Plain r²SCAN also gives moments, small or large, to many metals that have no magnetic order."], "structure": {"cell": {"a": 7.295, "c": 4.221}, "sites": [["Y", "3f", 0.4018, 0, 0], ["Ni", "1a", 0, 0, 0], ["In", "3g", 0.7621, 0, 0.5], ["Ge", "2d", "1/3", "2/3", 0.5]], "relaxed_in": "r²SCAN", "starting_structure": "a calculated one from the Alexandria database"}, "values": {"magnetic_order": "antiferromagnetic", "kind_of_order_is_decided_in_this_method": false, "net_moment_μB_per_formula_unit": 0.0, "site_moments_μB": {"Ni": [0.15, -0.15]}}, "ground_state": {"method": "r²SCAN", "program": "dft", "energy_above_hull_meV_per_atom": 31}, "notes_on_the_results": {"notes": ["The magnetic order is undecided, since the lowest states are too close to rank with confidence. The values are for one of them. Spins are parallel out to 4.22 Å, and opposed in 2/3 of the Ni–Ni pairs at 7.29 Å and in 4/7 at 8.43 Å. The spins form alternating (100) layers, 6.3 Å apart. Only some starts reach its moments, and DFT often gives such a metal moments that the real one lacks, so this one's may not be real.", "This is the lowest state found from six collinear starts. With the full k-points, and relaxed only where that promised a gain, this state lies 0.5 meV per Ni below the state without moments. Relaxing this order promised next to no gain, so its structure is the one to which the parallel start relaxed."]}}